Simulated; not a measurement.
{"material": "amorphous SiO₂/largely crystalline HfO₂ with an oxide layer of 50% Ag and 50% V", "family": "dipole layers between amorphous silica and largely crystalline hafnia", "design": {"dopant": "Ag", "codopant": "V", "share": 50}, "added_cations_1e14_per_cm2": {"Ag": 3.63, "V": 3.63}, "method": "Learned potentials made this structure. NEP89 quenched the two films, and PET-MAD relaxed them, and then, with every mass set to 25 u, melted the middle of the stack at 5000 K, held it at 3200 K for 4.5 ps, cooled it to 1400 K in 9 ps and then to 100 K, and relaxed it. r²SCAN at 500 eV (PAW, Γ point, dipole correction) then relaxed it for up to 12 steps, towards 0.12 eV/Å. Atoms tagged 0 stayed where the potentials put them, and those tagged 2 moved as one body. The undoped stacks' and crystalline oxides' values were calculated beforehand in the DFT code, with the same PAW files. A threshold shift is the vacuum step of a blank, which is the same stack with a layer of HfO₂, less this stack's.", "check_against_measurements": "This method missed its check: for six elements, differences between mean shifts were 0.32 V off, where 0.25 was allowed and predicting no change gives 0.44. That supports a large change's direction, and not its size. The other quantities are unchecked. No measured shift was compared for Ag. No measured shift was compared for V.", "limits": "There is no silicon channel, gate metal or fixed charge, and the layer was put at the interface by hand. The potentials have no explicit long-range electrostatics. PET-MAD's energies favour large dipoles more than r²SCAN's do, so it probably exaggerates differences between layers. The slab's free faces can set its gap. The melt's height is fixed by an assumed volume for each oxide, which the added thickness mostly repeats.", "note": "This is one small glass. Its step scatters from glass to glass by 0.6 to 1.2 V, depending on the layer, so only the mean of many is a prediction. A state's shares are as the DFT code divides it among the atoms, and another division would give other shares.", "zero_of_the_shifts": "The blank only adds HfO₂ to HfO₂, which should shift nothing, yet its vacuum step lies 0.26 ± 0.05 V from that of the stack with no layer, for an unknown cause. So the zero of these shifts is unsure by about that much, and those from the blank were mostly more negative than the measured ones.", "threshold_shift_of_all_cells_V": {"mean": -0.588, "standard_error": 0.077, "cells": 123, "mean_from_the_stack_with_no_layer": -0.32}, "r2SCAN": {"vacuum_step_hafnia_less_silica_eV": -0.503, "slab_gap_eV": 2.149, "highest_filled_state_shares": {"O": 0.4, "Si": 0.0, "Hf": 0.02, "V": 0.03, "Ag": 0.56}, "lowest_empty_state_shares": {"O": 0.28, "Si": 0.0, "Hf": 0.05, "V": 0.67, "Ag": 0.0}, "threshold_shift_V": -1.326, "largest_force_left_eV_per_angstrom": 0.364, "dopants": {"Ag": {"effective_coordination_number": 3.26, "oxygen_bond_angstrom": 2.298, "share_of_its_oxygens_on_Si": 0.31, "share_of_its_oxygens_on_Hf": 0.54}, "V": {"effective_coordination_number": 3.85, "oxygen_bond_angstrom": 1.706, "share_of_its_oxygens_on_Si": 0.07, "share_of_its_oxygens_on_Hf": 0.67}}, "Si_O_Si_bridges": 47, "oxygens_on_one_Si": 2, "O_O_bonds": 0}, "structure_from_the_learned_potentials": {"cell_angstrom": [10.5, 10.5, 29.0], "elements": "O O Si O O Si O O O O Si Si O Si O O Si Si Si O Si O O O Si Si O O O O Si Si O O O O Si O O O O O Si O Si Si O Si O O O O Si O O O O O O O O Si O Si Si Si O O Si O O O O O Hf O O O O O O Hf Hf Hf Hf O Hf Hf O O O O O O O Hf O Hf O O O O O O Hf O Hf Hf O O Hf O Hf O O O O O Hf Hf Hf O O Hf O O O Hf O O O Hf Hf O O Hf O O O O Hf Hf O O V O V Ag O Ag V O O O O O Ag O O V O O O Ag", "tags": "10011100110111100111001010010100011010000001010000110001011001111111010121122121211112211111222221211221122211222122111111112222111221221211222211111111111111111111", "positions_angstrom": [[8.861, 4.069, 12.12], [4.109, 6.675, 7.317], [1.584, 4.051, 7.841], [9.159, 9.428, 11.994], [7.046, 5.493, 11.02], [1.53, 4.019, 11.052], [2.352, 7.379, 5.564], [8.678, 5.124, 7.458], [3.439, 2.041, 9.829], [8.795, 3.448, 9.556], [1.629, 8.667, 6.285], [8.239, 5.613, 12.047], [0.625, 7.816, 12.667], [1.687, 8.758, 9.491], [6.685, 10.348, 11.984], [1.655, 8.47, 7.911], [7.398, 9.168, 8.374], [3.721, 7.513, 11.561], [8.11, 10.401, 11.242], [2.853, 3.467, 11.843], [3.836, 0.393, 6.142], [2.869, 3.189, 7.373], [2.987, 6.798, 12.834], [0.127, 3.354, 7.676], [1.414, 6.438, 13.088], [7.943, 5.652, 6.094], [7.91, 9.407, 5.274], [0.214, 8.536, 10.116], [6.96, 10.434, 7.453], [2.687, 7.832, 10.351], [5.672, 6.67, 7.737], [6.789, 10.482, 5.833], [5.194, 10.15, 5.592], [2.214, 10.289, 9.614], [4.465, 8.89, 12.042], [5.534, 3.272, 6.499], [10.026, 8.14, 11.529], [0.074, 8.82, 5.797], [6.182, 8.06, 8.433], [6.534, 6.389, 6.406], [7.602, 4.289, 5.221], [2.514, 9.981, 5.89], [3.943, 3.288, 6.143], [4.874, 10.348, 10.001], [9.007, 8.393, 5.999], [5.118, 10.327, 11.616], [3.984, 0.674, 7.748], [2.973, 6.073, 6.311], [8.116, 2.613, 7.124], [3.692, 1.853, 5.388], [0.376, 2.856, 11.162], [1.735, 4.36, 9.476], [9.042, 3.619, 7.972], [3.614, 4.779, 5.489], [7.008, 1.477, 5.188], [4.664, 6.372, 10.897], [8.846, 6.849, 5.447], [1.053, 5.275, 11.971], [10.294, 2.628, 16.368], [8.65, 8.45, 7.598], [5.913, 5.393, 8.705], [3.601, 0.547, 9.275], [8.646, 1.443, 11.256], [9.256, 2.917, 11.007], [4.08, 2.628, 11.183], [5.647, 5.225, 10.326], [9.16, 6.776, 11.402], [5.21, 3.71, 10.745], [7.038, 2.917, 5.958], [7.892, 9.767, 9.77], [1.665, 5.462, 7.062], [4.536, 1.323, 12.08], [0.512, 6.071, 23.805], [1.717, 5.772, 20.011], [2.995, 4.36, 19.608], [8.152, 7.812, 21.797], [5.432, 0.817, 21.992], [4.488, 5.629, 19.961], [8.196, 2.56, 23.751], [5.474, 10.227, 14.506], [0.506, 2.571, 23.811], [5.19, 9.323, 18.303], [10.464, 10.144, 18.205], [0.843, 7.247, 19.185], [5.689, 5.621, 18.253], [0.505, 9.574, 23.812], [6.904, 4.312, 23.378], [8.232, 7.907, 19.676], [9.319, 9.759, 20.176], [8.786, 0.894, 18.019], [7.815, 6.051, 13.552], [5.901, 2.171, 16.513], [8.152, 4.31, 21.793], [8.196, 9.557, 23.757], [5.431, 4.317, 21.988], [1.654, 7.822, 23.383], [0.181, 0.819, 21.995], [2.763, 0.707, 19.724], [2.902, 7.828, 21.796], [3.686, 2.499, 20.2], [6.658, 9.769, 16.938], [8.152, 0.809, 21.799], [5.431, 7.82, 21.99], [9.568, 4.606, 17.795], [8.577, 4.44, 19.477], [0.179, 7.822, 21.996], [4.316, 2.568, 22.278], [6.902, 7.812, 23.381], [4.134, 9.777, 19.989], [8.017, 1.086, 15.337], [1.652, 0.822, 23.386], [8.201, 6.056, 23.752], [9.567, 2.566, 22.28], [3.871, 9.57, 16.772], [5.755, 2.565, 23.805], [2.947, 9.573, 23.756], [1.846, 3.758, 17.935], [0.811, 0.021, 16.484], [8.342, 2.532, 16.708], [0.734, 4.753, 16.63], [1.722, 1.861, 16.686], [1.279, 6.554, 17.378], [9.612, 8.168, 18.223], [7.85, 0.778, 19.769], [2.903, 4.32, 21.792], [2.952, 6.072, 23.747], [2.95, 2.575, 23.754], [9.569, 6.066, 22.279], [5.086, 7.449, 18.052], [8.004, 8.895, 14.795], [7.267, 6.13, 19.347], [9.565, 9.569, 22.283], [6.901, 0.812, 23.383], [6.866, 9.353, 19.572], [5.759, 6.066, 23.802], [4.319, 6.069, 22.274], [9.618, 6.277, 20.143], [0.181, 4.317, 21.994], [1.482, 9.19, 19.243], [3.064, 1.256, 15.241], [1.657, 4.319, 23.381], [4.315, 9.569, 22.281], [5.754, 9.565, 23.809], [2.902, 0.826, 21.799], [5.151, 2.335, 17.942], [6.325, 5.755, 16.231], [6.909, 5.053, 14.794], [0.009, 3.369, 13.919], [0.868, 6.04, 14.572], [3.739, 3.804, 14.601], [3.806, 10.204, 15.163], [1.104, 1.265, 18.759], [8.989, 2.552, 20.155], [4.461, 3.992, 17.982], [2.818, 9.225, 14.324], [6.024, 1.315, 19.065], [1.609, 8.326, 16.063], [1.792, 3.535, 15.346], [3.606, 1.416, 17.889], [7.074, 10.129, 15.335], [5.687, 4.302, 14.005], [8.115, 3.913, 15.236], [7.128, 3.663, 18.269], [9.634, 7.522, 14.888]]}, "structure_after_r2SCAN": {"cell_angstrom": [10.5, 10.5, 29.0], "elements": "O O Si O O Si O O O O Si Si O Si O O Si Si Si O Si O O O Si Si O O O O Si Si O O O O Si O O O O O Si O Si Si O Si O O O O Si O O O O O O O O Si O Si Si Si O O Si O O O O O Hf O O O O O O Hf Hf Hf Hf O Hf Hf O O O O O O O Hf O Hf O O O O O O Hf O Hf Hf O O Hf O Hf O O O O O Hf Hf Hf O O Hf O O O Hf O O O Hf Hf O O Hf O O O O Hf Hf O O V O V Ag O Ag V O O O O O Ag O O V O O O Ag", "tags": "10011100110111100111001010010100011010000001010000110001011001111111010121122121211112211111222221211221122211222122111111112222111221221211222211111111111111111111", "positions_angstrom": [[8.878, 4.116, 12.055], [4.109, 6.675, 7.317], [1.584, 4.051, 7.841], [9.163, 9.42, 11.983], [7.064, 5.597, 11.001], [1.566, 4.048, 11.037], [2.352, 7.379, 5.564], [8.678, 5.124, 7.458], [3.509, 2.089, 9.806], [8.792, 3.445, 9.545], [1.629, 8.667, 6.285], [8.318, 5.675, 11.956], [0.642, 7.845, 12.633], [1.719, 8.816, 9.478], [6.729, 10.408, 11.938], [1.655, 8.47, 7.911], [7.398, 9.168, 8.374], [3.77, 7.56, 11.533], [8.154, 10.421, 11.217], [2.887, 3.492, 11.816], [3.836, 0.393, 6.142], [2.869, 3.189, 7.373], [3.031, 6.889, 12.823], [0.127, 3.354, 7.676], [1.47, 6.494, 13.044], [7.943, 5.652, 6.094], [7.91, 9.407, 5.274], [0.249, 8.631, 10.099], [6.96, 10.434, 7.453], [2.725, 7.9, 10.339], [5.672, 6.67, 7.737], [6.789, 10.482, 5.833], [5.194, 10.15, 5.592], [2.229, 10.349, 9.597], [4.565, 8.901, 12.013], [5.534, 3.272, 6.499], [10.058, 8.169, 11.483], [0.074, 8.82, 5.797], [6.182, 8.06, 8.433], [6.534, 6.389, 6.406], [7.602, 4.289, 5.221], [2.514, 9.981, 5.89], [3.943, 3.288, 6.143], [4.898, 10.372, 9.989], [9.007, 8.393, 5.999], [5.163, 10.362, 11.599], [3.984, 0.674, 7.748], [2.973, 6.073, 6.311], [8.116, 2.613, 7.124], [3.692, 1.853, 5.388], [0.411, 2.893, 11.133], [1.762, 4.385, 9.461], [9.042, 3.619, 7.972], [3.614, 4.779, 5.489], [7.008, 1.477, 5.188], [4.658, 6.385, 10.866], [8.846, 6.849, 5.447], [1.117, 5.324, 11.939], [10.558, 3.111, 16.594], [8.65, 8.45, 7.598], [5.913, 5.393, 8.705], [3.63, 0.585, 9.278], [8.72, 1.448, 11.238], [9.294, 2.936, 10.991], [4.125, 2.662, 11.176], [5.672, 5.255, 10.329], [9.253, 6.785, 11.239], [5.268, 3.742, 10.774], [7.038, 2.917, 5.958], [7.923, 9.776, 9.752], [1.665, 5.462, 7.062], [4.564, 1.348, 12.063], [0.949, 6.426, 23.772], [2.127, 6.077, 19.865], [3.435, 4.698, 19.539], [8.589, 8.168, 21.764], [5.869, 1.172, 21.959], [4.945, 5.936, 19.842], [8.633, 2.916, 23.718], [5.758, 10.459, 14.452], [0.944, 2.926, 23.778], [5.544, 9.566, 18.258], [10.827, 10.36, 18.173], [1.132, 7.351, 18.836], [6.263, 5.84, 18.225], [0.942, 9.929, 23.779], [7.341, 4.667, 23.345], [8.568, 8.24, 19.648], [9.729, 10.076, 20.12], [9.138, 1.148, 17.956], [7.996, 6.184, 13.457], [6.335, 2.442, 16.543], [8.589, 4.665, 21.76], [8.633, 9.912, 23.724], [5.868, 4.672, 21.955], [2.091, 8.178, 23.35], [0.618, 1.174, 21.962], [3.158, 1.027, 19.724], [3.339, 8.183, 21.763], [4.067, 2.814, 20.123], [6.898, 10.289, 16.931], [8.589, 1.164, 21.766], [5.868, 8.175, 21.957], [10.397, 5.497, 17.975], [9.191, 4.828, 19.424], [0.616, 8.177, 21.963], [4.753, 2.923, 22.244], [7.34, 8.168, 23.348], [4.518, 10.09, 19.946], [8.38, 1.25, 15.16], [2.089, 1.177, 23.353], [8.638, 6.412, 23.718], [10.004, 2.921, 22.247], [4.176, 9.627, 16.716], [6.192, 2.92, 23.772], [3.384, 9.928, 23.723], [2.388, 4.011, 17.783], [1.044, 0.374, 16.404], [8.617, 2.68, 16.63], [1.227, 5.067, 16.498], [2.021, 2.137, 16.68], [1.972, 6.859, 17.074], [9.853, 8.453, 18.102], [8.296, 1.134, 19.751], [3.34, 4.675, 21.759], [3.39, 6.427, 23.714], [3.387, 2.93, 23.721], [10.006, 6.421, 22.246], [5.861, 7.728, 17.999], [8.174, 9.007, 14.909], [7.738, 6.365, 19.427], [10.002, 9.924, 22.25], [7.338, 1.167, 23.35], [7.251, 9.766, 19.506], [6.196, 6.421, 23.769], [4.756, 6.424, 22.241], [10.033, 6.695, 20.168], [0.618, 4.672, 21.961], [1.797, 9.278, 19.034], [3.458, 1.471, 15.348], [2.094, 4.674, 23.348], [4.752, 9.924, 22.248], [6.191, 9.92, 23.776], [3.339, 1.181, 21.766], [5.487, 2.562, 17.943], [6.65, 5.907, 16.134], [7.161, 5.158, 14.711], [0.019, 3.488, 13.998], [0.964, 6.105, 14.534], [3.989, 3.864, 14.508], [4.119, 10.395, 15.164], [1.494, 1.49, 18.729], [9.488, 2.905, 20.097], [4.974, 4.231, 17.961], [3.094, 9.558, 14.211], [6.518, 1.942, 19.17], [1.789, 8.694, 15.852], [2.001, 3.631, 15.189], [4.049, 1.534, 17.878], [7.347, 10.372, 15.296], [5.929, 4.378, 13.956], [8.42, 4.06, 15.119], [7.901, 4.142, 18.035], [9.789, 7.64, 15.0]]}, "run_times": ["melt and quench of 2 cells with the learned potential PET-MAD, 64 runs (164 atoms): 2,254 to 5,257 s each on 4 vCPUs (AMD EPYC, Intel Xeon).", "r²SCAN relaxation, 126 runs (164 atoms): 85 to 1,202 s each on 16 vCPUs (AMD EPYC, Intel Xeon).", "HSE06 single point, 4 runs (164 atoms): 884 to 1,703 s each on 16 vCPUs (Intel Xeon)."]}